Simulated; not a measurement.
{"formula": "Gd3AlC", "space_group": "Pm-3m", "property": "plasma frequency and Fermi velocity", "method": {"name": "r²SCAN", "program": "The DFT code and BoltzTraP2 26.3.1", "known_error": "In our tests on 28 metals, its plasma frequencies missed the measured ones by 13% in the median and were mostly too high, most of all in the magnets Fe and FeSn, at 1.7 and 2.6 times the measured."}, "notes": ["BoltzTraP2 interpolated the bands from 3800 irreducible k-points. The sums over the Fermi surface are at 300 K, without spin–orbit coupling, averaged over magnetic domains. The plasma frequency is Drude's, unscreened. All electrons are taken to have one mean free path λ, which isn't calculated. Correlations that make electrons heavier are left out.", "These are the figures of the magnetic order that is given, and can change much with that order.", "The remaining notes are on the crystal's structure and ground state.", "r²SCAN can choose the wrong magnetic order in a metal."], "caution": "Some of these results are doubtful; see the notes after them.", "values": {"plasma_frequency_eV": 0.46, "rms_fermi_velocity_1e5_m_per_s": 2.01, "resistivity_times_mean_free_path_1e-16_ohm_m2": 528}, "structure": {"cell": {"a": 4.944}, "sites": [["Gd", "3c", 0, 0.5, 0.5], ["Al", "1a", 0, 0, 0], ["C", "1b", 0.5, 0.5, 0.5]], "relaxed_in": "r²SCAN", "starting_structure": "a calculated one from the Materials Project"}, "ground_state": {"method": "r²SCAN", "program": "dft", "energy_above_hull_meV_per_atom": 0, "magnetic_order": "antiferromagnetic"}, "notes_on_the_results": {"notes": ["In this method it has few carriers, whose number rests on a slight overlap of the bands, so these figures are only rough.", "The remaining notes are on the crystal's structure and ground state.", "In its magnetic order, a distortion strains the crystal by up to 0.3% and shifts atoms by up to 0.05 Å, which is averaged out in the structure that is given."]}, "run_times": {"this_property": ["r²SCAN single point with band energies, 21 runs (10 atoms, 432 k-points, spin-polarised): from 22 s (bands at 40 k-points) to 3.3 min (bands at 320 k-points) on 16 vCPUs, summing to 23 min.", "BoltzTraP2, band interpolation and Boltzmann transport, 5 runs (10 atoms): from 3 s (20 bands, 40 irreducible k-points) to 17 s (20 bands, 1,372 irreducible k-points) on 4 vCPUs (Intel Xeon), summing to 33 s.", "BoltzTraP2, band interpolation and Boltzmann transport (10 atoms, 20 bands, 3,800 irreducible k-points): 85 s on 32 vCPUs (AMD EPYC).", "Together these used 6.8 vCPU-hours."]}}